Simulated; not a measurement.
{"formula": "BaZn9Al4", "space_group": "I4/mcm", "property": "relaxed structure and formation energy", "method": {"name": "r²SCAN", "program": "dft", "known_error": "On alloys and other crystals with few anions or none in our tests, it missed measured formation enthalpies by 0.05 eV per atom and volumes by 1.5% on average. Its competing phases and elements may have used any of our builds. Put on one zero, their energies agreed within 0.13 meV per atom in nine of ten, but about one magnetic run in fifty ended in another state."}, "notes": ["A learned potential took the relaxation's first steps, and DFT finished it. No distortion of lower symmetry was looked for, except any that an order of spins or orbitals brings, so the crystal may be unstable against one.", "The hull is built from a list of measured and predicted phases of these elements, in the same method. Most of those were relaxed by a learned potential and then loosely by DFT, which in a few left the potential's cell as it was.", "The states at the Fermi level are averaged over about 0.1 eV.", "A label such as Zn1 counts that element's sites, in the structure's order.", "The formation energy is relative to bcc Ba, hcp Zn and fcc Al.", "Our list of phases has no other structure of this formula, so none was compared."], "structure": {"cell": {"a": 8.812, "c": 12.27}, "sites": [["Ba", "4a", 0, 0, 0.25], ["Zn", "4d", 0, 0.5, 0], ["Zn", "16k", 0.0535, 0.201, 0], ["Zn", "16l", 0.1183, 0.6183, 0.3237], ["Al", "16l", 0.1788, 0.6788, 0.1199]], "relaxed_in": "r²SCAN", "before_relaxation": {"source": "a calculated one from the Alexandria database", "space_group": "I4/mcm", "cell": {"a": 8.945, "c": 12.442}, "sites": [["Ba", "4a", 0, 0, 0.25], ["Zn", "4d", 0, 0.5, 0], ["Zn", "16k", 0.0547, 0.2009, 0], ["Zn", "16l", 0.1203, 0.6203, 0.3234], ["Al", "16l", 0.1778, 0.6778, 0.1188]]}}, "values": {"formation_energy_eV_per_atom": -0.153, "energy_above_hull_meV_per_atom": 28, "cohesive_energy_eV_per_atom": 2.27, "band_gap_eV": 0.0, "states_at_fermi_level_per_eV_per_atom": 0.26, "unenhanced_sommerfeld_coefficient_mJ_per_K2_per_mol_of_atoms": 0.61, "density_g_per_cm3": 5.81, "volume_Å3_per_atom": 17.02, "magnetic_order": "none", "dimensions_of_bonding": 3, "is_polar": false, "nearest_neighbours_Å": {"Zn–Zn": 2.59, "Zn–Al": 2.61, "Ba–Zn": 3.57}, "neighbours": {"Ba": "16 Zn (8 at 3.57 and 8 at 3.64 Å) and 8 Al at 3.61 Å", "Zn1": "8 Zn (4 at 2.62 and 4 at 2.68 Å) and 4 Al at 2.67 Å [icosahedron]", "Zn2": "6 Zn at 2.59 to 3.06 Å, 4 Al (2 at 2.73 and 2 at 2.79 Å) and 2 Ba at 3.57 Å", "Zn3": "4 Al (1 at 2.61, 1 at 2.62 and 2 at 2.76 Å), 6 Zn at 2.62 to 2.95 Å and 2 Ba at 3.64 Å", "Al": "9 Zn at 2.61 to 2.79 Å, 1 Al at 2.94 Å and 2 Ba at 3.61 Å"}, "lowest_mixture_of_other_formulas": [{"formula": "BaZn13", "space_group": "Fm-3c", "share_of_atoms": 0.692, "formation_energy_eV_per_atom": -0.216, "structure_is_from": "the Materials Project"}, {"formula": "Al", "share_of_atoms": 0.198}, {"formula": "BaAl4", "space_group": "I4/mmm", "share_of_atoms": 0.11, "formation_energy_eV_per_atom": -0.28, "structure_is_from": "the Materials Project"}], "energy_above_that_mixture_meV_per_atom": 28}, "notes_on_the_results": {"notes": ["No lower state came from starting with parallel spins."]}, "run_times": {"relaxation_and_ground_state": ["The learned potential PET-MAD, first guess at the structure, which DFT may not use (28 atoms): 13 s on 4 vCPUs (Intel Xeon).", "r²SCAN single point, 2 runs (28 atoms): 22 s (75 k-points, light settings) and 25 s (3×3×3 k-mesh, spin-polarised) on 4 vCPUs (Intel Xeon).", "r²SCAN single point, 3 runs (28 atoms): from 10 s (75 k-points, spin-polarised, light settings) to 13 s (192 k-points) on 16 vCPUs (AMD EPYC), summing to 34 s.", "r²SCAN relaxation, 2 runs (28 atoms, 4 steps): 14 s (75 k-points) and 18 s (192 k-points) on 16 vCPUs (AMD EPYC).", "r²SCAN single point with band energies (28 atoms, 5×5×5 k-mesh, bands at 61 k-points): 15 s on 16 vCPUs (AMD EPYC).", "Together these used 26 vCPU-minutes."]}}